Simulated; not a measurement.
{"material": "amorphous Ge₄₀Te₃₉S₂₁", "family": "selector and phase-change alloys", "design": {"base": "Ge", "second": "Te", "second_percent": 39, "third": "S", "third_percent": 21, "fourth": null, "fourth_percent": 0}, "nominal_atomic_percent": {"Ge": 40.0, "S": 21.0, "Te": 39.0}, "method": "One cell of this glass, which learned potentials quenched from the melt and DFT then relaxed. One cell's values scatter about the glass's. The melts were cooled under a load, which was chosen to bring six trial glasses near their measured densities. So fast a quench leaves more disorder than a real glass has, and the composition may really crystallise or unmix. VASP then calculated the cells in r²SCAN+rVV10 at one k-point, without spin. A cell counts as relaxed if no force is over 0.15 eV/Å. A learned potential proposes how the ions follow a strain or a field, and directions in which it slides are pinned. That can leave one cell's modulus a fifth too high. The moduli are Voigt's averages, an upper bound. Neighbours are counted within 0.4 Å of the sum of their covalent radii but not across four-membered rings, and their means are over the atoms. The mean bond length averages each kind of bond's median. The formation energy is from the elements' crystals and molecules, whose runs had their own cutoff and k-meshes, with no correction. The electrons' responses are plain r²SCAN's. The spectrum is of independent electrons on a finer mesh, with the empty bands raised by HSE06's shift. Tauc's line is fitted where α is 100,000 to 400,000 per cm. The index is at 1550 nm, from that spectrum alone. The index leaves out the defects' absorption, below the Tauc gap or under 0.25 eV in r²SCAN. A nearly gapless cell's index can be a fifth from the others'.", "check_against_measurements": {"summary": "Against measurements on chalcogenide films and glasses, this method's mean error, and its root-mean-square error in a change, were: density 3% low and 4% (32 cases, and 1 with no value); Young's modulus 14% low and 20% (32 cases); index 7% high and 11% (18 cases); dielectric constant κ 4% high and 24% (8 cases, and 2 with no value); Tauc gap 22% low and 29% (27 cases). Over amorphous materials of all sorts, they were 1% high and 2% for 50 bond lengths, and 1% high and 13% for 53 coordination numbers. Between like materials the Tauc gap did no better than predicting no change. There were too few cases to judge dielectric constant κ. No formation energy or thermal conductivity was compared.", "properties": {"density": {"bar": "met", "least_change_taken_as_resolved": "10%"}, "Young's modulus": {"bar": "missed, with an error in a change of 20%, against a bar of 13% and 44% for predicting no change", "least_change_taken_as_resolved": "22%"}, "refractive index": {"bar": "missed, with an error in a change of 11%, against a bar of 3.5% and 22% for predicting no change", "least_change_taken_as_resolved": "13%"}, "mean bond length": {"bar": "missed, with an error in a change of 2.7% among films, against a bar of 2% and 22% for predicting no change", "least_change_taken_as_resolved": "4%"}, "mean coordination number": {"bar": "missed, with an error in a change of 13% (15% among films), against a bar of 10% and 69% for predicting no change", "least_change_taken_as_resolved": "17%"}}, "failed": {"Tauc gap, between like materials": "an error in a change of 29%, against a bar of 9% and 24% for predicting no change"}}, "atoms_in_the_cell": {"Ge": 40, "S": 21, "Te": 39}, "density_g_per_cm3": 4.636, "youngs_modulus_gpa": 23.147, "mean_coordination": 2.84, "mean_bond_length_angstrom": 2.525, "formation_energy_ev_per_atom": -0.053, "bulk_modulus_gpa": 16.894, "shear_modulus_gpa": 9.101, "failures": [], "structure_from_the_learned_potential": {"cubic_cell_side_angstrom": 14.424, "positions_angstrom": {"Ge": [[6.712, 2.547, 4.426], [3.196, 1.791, 5.075], [0.673, 4.284, 7.422], [12.161, 0.328, 4.563], [9.051, 8.373, 7.718], [13.696, 1.393, 10.317], [13.833, 7.515, 6.382], [4.935, 14.4, 2.114], [2.913, 1.304, 1.43], [7.428, 6.332, 3.514], [13.18, 12.785, 3.327], [4.346, 4.414, 10.558], [9.973, 0.328, 1.586], [10.074, 13.654, 7.059], [13.294, 9.674, 1.898], [10.702, 3.062, 13.485], [7.719, 5.351, 14.276], [1.113, 9.819, 10.837], [11.667, 4.618, 6.709], [3.256, 10.163, 9.644], [8.478, 12.719, 12.94], [2.364, 2.281, 12.851], [7.316, 5.079, 6.848], [14.021, 4.871, 3.856], [5.408, 12.249, 11.937], [6.971, 8.961, 1.056], [10.623, 7.466, 14.218], [3.074, 6.982, 10.897], [7.912, 3.388, 11.189], [0.508, 9.91, 7.282], [5.363, 12.0, 1.401], [12.929, 2.076, 13.382], [12.363, 10.382, 12.568], [2.566, 11.567, 4.259], [1.293, 10.454, 1.573], [10.657, 9.369, 9.978], [13.028, 0.683, 6.919], [0.963, 0.213, 7.461], [3.09, 7.999, 3.387], [13.835, 1.215, 1.113]], "S": [[3.347, 3.189, 0.247], [13.973, 10.28, 9.344], [0.816, 14.36, 9.706], [3.04, 5.566, 9.138], [12.154, 13.19, 7.745], [8.57, 8.612, 9.89], [6.889, 3.556, 13.193], [12.523, 2.195, 8.599], [12.487, 0.415, 11.885], [1.362, 9.519, 3.895], [3.701, 5.476, 12.438], [2.675, 9.128, 7.75], [7.309, 11.181, 11.634], [11.158, 9.175, 7.802], [13.627, 3.376, 5.751], [10.12, 13.837, 4.817], [9.283, 6.179, 7.435], [2.578, 1.766, 7.235], [0.994, 12.686, 2.801], [1.034, 7.634, 11.4], [9.639, 1.129, 13.839]], "Te": [[7.926, 11.676, 1.092], [12.075, 7.915, 11.679], [1.908, 12.318, 6.872], [9.209, 1.715, 7.782], [7.707, 0.895, 10.366], [4.005, 11.076, 13.811], [5.117, 10.077, 3.179], [0.134, 3.534, 11.807], [5.798, 5.709, 1.588], [1.56, 6.091, 5.424], [11.895, 6.486, 4.715], [10.005, 4.652, 0.996], [3.81, 1.926, 10.714], [6.695, 5.254, 9.86], [12.446, 13.356, 0.83], [6.914, 0.784, 6.344], [4.565, 3.978, 4.884], [11.1, 10.222, 0.424], [1.989, 7.496, 0.868], [4.156, 12.589, 9.649], [4.543, 13.986, 4.669], [13.191, 5.985, 8.528], [6.944, 1.631, 1.998], [8.17, 7.572, 13.028], [1.63, 0.02, 13.955], [13.742, 7.109, 1.492], [1.241, 1.949, 3.383], [8.333, 12.09, 8.115], [10.877, 11.75, 10.938], [0.374, 11.211, 12.909], [11.665, 2.259, 2.845], [7.478, 9.91, 6.368], [5.01, 8.655, 10.74], [12.223, 10.513, 4.137], [10.357, 4.198, 11.172], [6.277, 0.085, 12.932], [9.061, 8.132, 2.636], [8.734, 4.208, 4.434], [6.065, 7.227, 5.546]]}}, "structure_relaxed_by_dft": {"cubic_cell_side_angstrom": 14.524, "positions_angstrom": {"Ge": [[6.786, 2.557, 4.506], [3.096, 1.813, 5.046], [0.489, 4.268, 7.498], [12.087, 0.243, 4.57], [9.121, 8.394, 7.751], [13.615, 1.398, 10.175], [13.827, 7.578, 6.158], [4.99, 14.402, 2.356], [3.118, 1.272, 1.454], [7.57, 6.416, 3.589], [13.247, 12.916, 3.287], [4.355, 4.392, 10.693], [10.199, 0.246, 1.534], [10.075, 13.717, 7.16], [13.453, 9.78, 1.823], [10.859, 3.013, 13.509], [7.93, 5.39, 14.404], [1.138, 9.902, 10.931], [11.684, 4.653, 6.577], [3.305, 10.242, 9.8], [8.536, 12.756, 13.183], [2.423, 3.078, 13.356], [7.397, 5.1, 6.841], [14.161, 4.887, 3.868], [5.46, 12.332, 12.114], [6.957, 8.977, 1.104], [10.705, 7.652, 14.351], [3.098, 7.015, 11.116], [7.981, 3.415, 11.305], [0.586, 9.908, 7.348], [5.359, 12.045, 1.542], [13.095, 2.064, 13.206], [12.446, 10.525, 12.594], [2.563, 11.643, 4.325], [1.391, 10.551, 1.666], [10.69, 9.403, 10.037], [13.065, 0.558, 6.837], [0.899, 0.19, 7.421], [3.05, 7.956, 3.425], [14.212, 1.278, 0.769]], "S": [[4.062, 3.044, 0.578], [14.097, 10.212, 9.395], [0.693, 14.468, 9.652], [2.997, 5.622, 9.352], [12.16, 13.25, 7.821], [8.624, 8.61, 9.929], [6.991, 3.649, 13.322], [12.539, 2.171, 8.361], [12.383, 0.425, 11.762], [1.353, 9.54, 3.9], [3.907, 5.556, 12.628], [2.794, 9.251, 7.861], [7.371, 11.262, 11.79], [11.205, 9.256, 7.854], [13.669, 3.399, 5.693], [10.07, 13.787, 4.913], [9.373, 6.206, 7.45], [2.433, 1.829, 7.2], [0.977, 12.76, 2.887], [1.076, 7.739, 11.633], [9.617, 1.229, 14.033]], "Te": [[7.912, 11.72, 1.254], [12.142, 8.018, 11.785], [1.931, 12.382, 6.923], [9.268, 1.684, 7.907], [7.76, 0.867, 10.57], [4.015, 11.208, 13.994], [5.131, 10.012, 3.208], [14.315, 3.561, 11.42], [5.986, 5.76, 1.637], [1.575, 6.07, 5.541], [11.862, 6.43, 4.48], [10.32, 4.743, 0.877], [3.737, 2.003, 11.188], [6.699, 5.189, 9.873], [12.722, 13.552, 0.727], [6.895, 0.901, 6.566], [4.557, 3.955, 4.798], [11.247, 10.427, 0.39], [2.028, 7.553, 0.872], [4.161, 12.69, 9.856], [4.504, 14.105, 4.909], [13.17, 6.147, 8.378], [7.085, 1.415, 2.173], [8.282, 7.605, 13.113], [1.806, 0.296, 13.915], [13.864, 7.185, 1.502], [1.204, 1.912, 3.239], [8.335, 12.144, 8.226], [10.886, 11.808, 10.936], [0.332, 11.427, 12.9], [11.587, 2.189, 2.946], [7.493, 9.944, 6.444], [5.019, 8.722, 10.953], [12.312, 10.616, 4.045], [10.449, 4.126, 11.159], [6.379, 0.056, 13.098], [9.103, 8.294, 2.711], [8.856, 4.229, 4.399], [6.134, 7.298, 5.605]]}}, "run_times": ["melt and quench on a learned NEP in LAMMPS, and an anneal on PET-MAD-S 1.6, 6 runs (100 atoms): 1,205 to 1,273 s each on 4 vCPUs (AMD EPYC).", "r²SCAN+rVV10 relaxation in VASP, 6 runs (100 atoms): 492 to 988 s each on 16 vCPUs (AMD EPYC, Intel Xeon).", "r²SCAN response to a field in VASP, 4 runs (100 atoms): 1,440 to 4,115 s each on 16 vCPUs (AMD EPYC, Intel Xeon).", "r²SCAN+rVV10 force constants in VASP, 4 runs (100 atoms): 668 to 1,282 s each on 16 vCPUs (AMD EPYC, Intel Xeon).", "r²SCAN+rVV10 elastic constants in VASP, 6 runs (100 atoms): 814 to 1,736 s each on 16 vCPUs (AMD EPYC, Intel Xeon).", "HSE06 levels in VASP, 4 runs (100 atoms): 158 to 245 s each on 16 vCPUs (AMD EPYC, Intel Xeon).", "r²SCAN optical spectrum in VASP, 4 runs (100 atoms): 734 to 876 s each on 16 vCPUs (AMD EPYC)."]}